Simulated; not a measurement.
{"formula": "Sc2MgIn9", "space_group": "P4/mmm", "property": "plasma frequency and Fermi velocity", "method": {"name": "r²SCAN", "program": "The DFT code and BoltzTraP2 26.3.1", "known_error": "In our tests on 28 metals, its plasma frequencies missed the measured ones by 13% in the median and were mostly too high, most of all in the magnets Fe and FeSn, at 1.7 and 2.6 times the measured."}, "notes": ["BoltzTraP2 interpolated the bands from 3388 irreducible k-points. The sums over the Fermi surface are at 300 K, without spin–orbit coupling. The plasma frequency is Drude's, unscreened. All electrons are taken to have one mean free path λ, which isn't calculated. Correlations that make electrons heavier are left out."], "values": {"plasma_frequency_eV": 5.74, "rms_fermi_velocity_1e5_m_per_s": 7.85, "resistivity_times_mean_free_path_1e-16_ohm_m2": 12.5, "lowest_plasma_frequency_eV": 5.64, "highest_plasma_frequency_eV": 5.79, "resistivity_times_mean_free_path_along_best_axis_1e-16_ohm_m2": 12.4, "resistivity_times_mean_free_path_along_worst_axis_1e-16_ohm_m2": 12.5}, "structure": {"cell": {"a": 4.512, "c": 13.622}, "sites": [["Sc", "2g", 0, 0, 0.3379], ["Mg", "1a", 0, 0, 0], ["In", "1c", 0.5, 0.5, 0], ["In", "2e", 0, 0.5, 0.5], ["In", "2h", 0.5, 0.5, 0.3347], ["In", "4i", 0, 0.5, 0.1675]], "relaxed_in": "r²SCAN", "starting_structure": "a calculated one from the Alexandria database"}, "ground_state": {"method": "r²SCAN", "program": "dft", "energy_above_hull_meV_per_atom": 30, "magnetic_order": "none"}, "notes_on_the_results": {"notes": ["The plasma frequency is 5.79 eV in the ab plane and 5.64 along c, with a root mean square of 5.74. On their own k-mesh, these sums have 0.47 states per eV and atom at the Fermi level.", "The resistivity times λ is 12.5 × 10⁻¹⁶ Ω m² in the ab plane and 12.4 along c, with a harmonic mean of 12.5."]}, "run_times": {"this_property": ["r²SCAN single point with band energies (12 atoms, 144 k-points, bands at 40 k-points): 22 s on 4 vCPUs (AMD EPYC).", "r²SCAN single point with band energies, 11 runs (12 atoms, 144 k-points): from 9 s (bands at 84 k-points) to 65 s (bands at 1,694 k-points) on 16 vCPUs (AMD EPYC), summing to 5.9 min.", "BoltzTraP2, band interpolation and Boltzmann transport, 5 runs (12 atoms, 8 bands): from 7 s (198 irreducible k-points) to 14 s (1,265 irreducible k-points) on 4 vCPUs (AMD EPYC), summing to 48 s.", "BoltzTraP2, band interpolation and Boltzmann transport (12 atoms, 8 bands, 3,388 irreducible k-points): 98 s on 32 vCPUs (AMD EPYC).", "Together these used 2.5 vCPU-hours."]}}